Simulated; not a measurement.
{"formula": "Rb2K2HgP2", "space_group": "R-3m", "property": "band gap", "method": {"name": "HSE06, without phonons or spin–orbit coupling, but for the values that name the coupling", "program": "dft", "known_error": "In our tests on 150 semiconductors to which it gave 1 to 4 eV, HSE06 missed the measured gap by 0.3 eV on average, and was up to about 1 eV too narrow in ionic ones."}, "notes": ["The change that spin–orbit coupling makes to the gap is from HSE06 made self-consistent with it.", "Coordinates of k are in the reciprocal axes of the conventional cell."], "values": {"band_gap_eV": 1.52, "gap_type": "indirect", "valence_top_at": "zone-boundary point k = (0.5, 0, 0.5)", "conduction_bottom_at": "Γ", "least_direct_gap_eV": 1.64, "least_direct_gap_at": "Γ", "band_gap_with_spin_orbit_eV": 1.53, "least_direct_gap_with_spin_orbit_eV": 1.62}, "structure": {"cell": {"a": 5.681, "c": 27.917}, "sites": [["Rb", "6c", 0, 0, 0.2065], ["K", "6c", 0, 0, 0.3862], ["Hg", "3a", 0, 0, 0], ["P", "6c", 0, 0, 0.0854]], "relaxed_in": "r²SCAN+rVV10", "starting_structure": "a calculated one, made by putting other elements into a structure from the Materials Project or the Crystallography Open Database and relaxing it with the learned potential PET-OMat"}, "ground_state": {"method": "r²SCAN+rVV10", "program": "dft", "energy_above_hull_meV_per_atom": 2, "band_gap_eV": 1.09, "band_gap_with_spin_orbit_eV": 1.1, "magnetic_order": "none"}, "run_times": {"this_property": ["HSE06 single point with band energies, 2 runs (7 atoms): 10 s (16 k-points, bands at 1 k-point) and 26 s (64 k-points, bands at 2 k-points) on 16 vCPUs (Intel Xeon).", "HSE06+SOC single point with band energies (7 atoms, 16 k-points, bands at 1 k-point): 47 s on 16 vCPUs (Intel Xeon).", "Together these used 22 vCPU-minutes."]}}